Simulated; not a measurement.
{"formula": "Zn2PtO4", "space_group": "Imma", "property": "relaxed structure and formation energy", "method": {"name": "r²SCAN", "program": "our DFT code", "known_error": "On oxides and halides in our tests, it missed measured formation enthalpies by 0.07 eV per atom and volumes by 1% on average. Its competing phases and elements may have used any of our builds. Put on one zero, their energies agreed within 0.13 meV per atom in nine of ten, but about one magnetic run in fifty ended in another state."}, "notes": ["A learned potential took the relaxation's first steps, and DFT finished it. No distortion of lower symmetry was looked for, except any that an order of spins or orbitals brings, so the crystal may be unstable against one.", "The values with spin–orbit coupling rest on a further run, with no atom moved. All the others leave it out. In our tests on six compounds, our DFT code and VASP differed by 0.01 eV per atom on average in the coupling's effect on the formation energy.", "The hull is built from a list of measured and predicted phases of these elements, in the same method. Most of those were relaxed by a learned potential and then loosely by DFT, which in a few left the potential's cell as it was.", "In our tests the cohesive energies of 22 transition metals missed by 0.4 eV per atom on average, and a compound carries its elements' errors in proportion.", "A label such as Zn1 counts that element's sites, in the structure's order.", "The formation energy is relative to hcp Zn, fcc Pt and O₂ molecules.", "The relaxed crystal is itself among the listed phases, one from the Materials Project.", "The gap of an oxide of Zn, Cd, In or tetravalent Sn in r²SCAN is often half the real one."], "structure": {"cell": {"a": 5.882, "b": 6.129, "c": 8.672}, "sites": [["Zn", "4c", 0.25, 0.25, 0.25], ["Zn", "4e", 0, 0.25, 0.6487], ["Pt", "4a", 0, 0, 0], ["O", "8h", 0, 0.0183, 0.233], ["O", "8i", 0.2271, 0.25, 0.9989]], "relaxed_in": "r²SCAN", "before_relaxation": {"source": "a calculated one from the Materials Project", "space_group": "Imma", "cell": {"a": 5.886, "b": 6.143, "c": 8.689}, "sites": [["Zn", "4c", 0.25, 0.25, 0.25], ["Zn", "4e", 0, 0.25, 0.6489], ["Pt", "4a", 0, 0, 0], ["O", "8h", 0, 0.0183, 0.2331], ["O", "8i", 0.2279, 0.25, 0.9989]]}}, "values": {"formation_energy_eV_per_atom": -1.22, "energy_above_hull_meV_per_atom": 13, "cohesive_energy_eV_per_atom": 4.07, "band_gap_eV": 1.0, "gap_is_direct": false, "least_direct_gap_eV": 1.42, "density_g_per_cm3": 8.28, "volume_Å3_per_atom": 11.17, "magnetic_order": "none", "formation_energy_with_spin_orbit_eV_per_atom": -1.233, "band_gap_with_spin_orbit_eV": 1.09, "least_direct_gap_with_spin_orbit_eV": 1.48, "dimensions_of_bonding": 3, "is_polar": false, "nearest_neighbours_Å": {"Zn–O": 1.94, "Pt–O": 2.02}, "neighbours": {"Zn1": "6 O (4 at 2.05 and 2 at 2.18 Å) [ZnO₆ octahedron, angles 83 to 97°]", "Zn2": "4 O (2 at 1.94 and 2 at 2.05 Å) [ZnO₄ tetrahedron, angles 103 to 116°]", "Pt": "6 O (2 at 2.02 and 4 at 2.03 Å) [PtO₆ octahedron, angles 82 to 98°]", "O1": "3 Zn (1 at 1.94 and 2 at 2.05 Å) and 1 Pt at 2.02 Å", "O2": "2 Pt at 2.03 Å and 2 Zn at 2.05 and 2.18 Å"}, "shortest_distances_of_other_pairs_Å": {"Zn–Zn": 2.94, "Zn–Pt": 3.03, "Pt–Pt": 3.06}, "lowest_mixture_of_other_formulas": [{"formula": "ZnO", "space_group": "P6_3mc", "share_of_atoms": 0.571, "formation_energy_eV_per_atom": -1.636, "structure_is_from": "the Materials Project"}, {"formula": "PtO2", "space_group": "Pnnm", "share_of_atoms": 0.429, "formation_energy_eV_per_atom": -0.625, "structure_is_from": "the Materials Project"}], "energy_above_that_mixture_meV_per_atom": -17}, "notes_on_the_results": {"notes": ["Through its 6 O, Zn1 shares edges with 2 Zn and 4 Pt, and corners with 6 Zn (Zn–O–Zn 123 to 125°). Through its 4 O, Zn2 shares corners with 6 Zn (Zn–O–Zn 123 to 125°) and 6 Pt. Through its 6 O, Pt shares edges with 4 Zn and 2 Pt, and corners with 6 Zn.", "The crystal lies 13 meV per atom above another structure of this formula, one built by analogy with a form of Zn₂TiO₄, in space group P4_322. That structure has a formation energy of −1.233 eV per atom and 11.1 Å³ per atom, and is listed with 28 atoms in its primitive cell. On its own mesh of k-points, that structure's gap is 2.2 eV in r²SCAN.", "No moments survive from a start with parallel spins.", "The band gap is indirect, from Γ to the zone-boundary point k = (0, 0, 1). The least direct gap lies at the zone-boundary point k = (0, 0, 1). Here k is in the reciprocal axes of the conventional cell."]}, "run_times": {"relaxation_and_ground_state": ["Our DFT code, r²SCAN single point, 3 runs (14 atoms): from 7 s (48 k-points) to 13 s (288 k-points) on 4 vCPUs (Intel Xeon), summing to 31 s.", "Our DFT code, r²SCAN relaxation (14 atoms, 5×5×5 k-mesh, 5 steps): 6 s on 4 vCPUs (AMD EPYC 9R45).", "Our DFT code, r²SCAN single point with band energies, 3 runs (14 atoms, 4×4×4 k-mesh): from 5 s (bands at 11 k-points) to 14 s (bands at 92 k-points) on 4 vCPUs (Intel Xeon), summing to 26 s.", "Our DFT code, r²SCAN+SOC single point with band energies (14 atoms, 48 k-points, bands at 11 k-points): 15 s on 4 vCPUs (AMD EPYC 9R45).", "Together these used 5.2 vCPU-minutes."]}}